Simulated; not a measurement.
{"material": "amorphous Nb₀.₇Ga₀.₃O₂.₂ on 4H-SiC", "family": "amorphous insulators on GaN and silicon carbide", "design": {"channel": "4H-SiC", "host": "Nb", "guest": "Ga", "share": 0.3, "nitrogen": 0}, "what": "band alignment of amorphous Nb₀.₇Ga₀.₃O₂.₂ on 4H-SiC(0001)", "method": "The line-up is the mean of 10 stacks in r²SCAN, and the insulator's edges are the median of 6 vibrating cells in dielectric-dependent PBE0. All were quenched with the learned potential PET-MAD. The channel's edges are HSE06's, with spin–orbit coupling. The code is our DFT code, but for the channel's lattice and spin–orbit shift and the permittivity, which are VASP's. The interfaces are abrupt, with no interlayer. A stack has a gap if r²SCAN gives it over 0.3 eV at its one k-point. The others are averaged in, and the barriers are unsound if they are the majority. The optical permittivity is from r²SCAN in VASP.", "check_against_measurements": {"summary": "Barriers for holes were compared with 18 photoemission values from three groups, mostly of simple oxides on GaN. A change of insulator within one group's values was 0.63 eV off, against 1.03 eV for predicting no change, but among the metal oxides alone it was hardly better than predicting no change. Barriers for electrons failed the same check (1.6 eV off, no better than no change), and oxynitrides, the interface's own dipole and the other properties are unchecked.", "properties": {"barrier for holes": {"bar": "missed, with an error in a change of 0.63 eV, where 0.5 was allowed and predicting no change gives 1.03", "least_change_taken_as_resolved": "0.65 eV"}}, "failed": {"barrier for electrons": "an error in a change of 1.63 eV, against a bar of 0.50 and 1.60 for predicting no change"}}, "known_limit": "Against 12 measured cases on GaN and SiC, ten of this method's conduction edges were within about 0.8 eV, as often high as low. MgO's was about 3 eV too low, and that of an oxide of Al and Ti 1.5 eV too high. So a change in the barrier for electrons between insulators was no better than predicting none.", "caveats": ["By our own rule, a cell is partly crystallised if its cations' strongest Bragg peak is over half a perfect crystal's. Glassy ones have 0.15 to 0.4 of it, and some lie between.", "The hybrid's gaps of these glasses can miss those of real films by about 2 eV either way. Silica's is 9.9 eV against a measured 8.9 (Afanas'ev and Stesmans, 2000), and MgO's barriers on GaN are 2.3 eV for holes and 0.1 for electrons, against a measured 1.2 and 2.8 (Supardan and colleagues, 2019)."], "percent_of_stacks_with_a_gap": 90.0, "channel_gap_ev": 3.137, "values": {"electron_barrier_ev": 0.128, "hole_barrier_ev": 2.403, "insulator_gap_ev": 5.668}, "standard_errors_of_sampling": {"electron_barrier_ev": 0.124, "hole_barrier_ev": 0.132, "insulator_gap_ev": 0.176}, "partly_crystallised_but_counted_with_the_rest": {"stacks": "0 of 10", "cells_of_the_glass": "0 of 6"}, "definitions": "The barrier for holes is the channel's valence edge less the insulator's, and that for electrons is the insulator's conduction edge less the channel's. By our own rule, the glass's valence edge passes over one filled level for every 20 anions, which in oxides usually puts it 0.2 to 0.7 eV under the highest, and with nitrogen can put it further. Its conduction edge passes over up to as many empty levels that are spread over fewer than ten atoms.", "run_times": ["r²SCAN and HSE06 on the channel's crystal in our DFT code (8 atoms): 8 s on 16 vCPUs (Intel Xeon).", "melt, quench and vibrations of the glass with PET-MAD, 6 runs (96 atoms): 2,056 to 3,158 s each on 4 vCPUs (AMD EPYC).", "r²SCAN relaxation of the glass in our DFT code, 6 runs (96 atoms): 209 to 588 s each on 16 vCPUs (AMD EPYC, Intel Xeon).", "levels of the glass in our DFT code, once with HSE06 and twice with dielectric-dependent PBE0, 6 runs (96 atoms): 271 to 577 s each on 16 vCPUs (AMD EPYC, Intel Xeon).", "melt and quench of the insulator on the channel with PET-MAD, 10 runs (276 atoms): 643 to 1,804 s each on 16 vCPUs (AMD EPYC, Intel Xeon).", "r²SCAN relaxation of the stack in our DFT code, 10 runs (372 atoms): 258 to 443 s each on 16 vCPUs (AMD EPYC, Intel Xeon)."]}